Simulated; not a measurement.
{"formula": "La4ZnAl", "space_group": "C2/m", "property": "electric field gradients and quadrupole couplings", "method": {"name": "r²SCAN", "program": "dft", "known_error": "In our tests on 74 crystals, none a known magnet or with a U, 83 quadrupole couplings lay typically 10% from the measured ones, but small ones can be far off, and in four salts with nearly degenerate d orbitals Fe's Mössbauer splittings were mostly 1.6 to 3 times too large."}, "notes": ["The gradients are for atoms at rest. Vzz is the tensor's principal value of largest size. A coupling is the size of eQVzz/h, for the isotope's tabulated quadrupole moment Q (Stone, IAEA, INDC(NDS)-0833, 2021). A site's number counts its element's sites in the structure's order.", "The gradients are those of the magnetic state, whose order, uneven filling of the orbitals or slight distortion can give a site a gradient or an asymmetry that the structure's symmetry forbids. Where it makes a site's atoms differ, the largest is given. An NQR line leaves out the hyperfine field of that order, which would split it.", "The remaining notes are on the crystal's structure and ground state.", "r²SCAN can give a metal moments that are too large, or that the real one lacks, and can choose the wrong order."], "caution": "Some of these results are doubtful; see the notes after them.", "structure": {"cell": {"a": 12.752, "b": 3.889, "c": 7.833, "beta": 107.84}, "sites": [["La", "4i", 0.3557, 0, 0.6829], ["La", "4i", 0.3594, 0, 0.1747], ["Zn", "2a", 0, 0, 0], ["Al", "2c", 0, 0, 0.5]], "relaxed_in": "r²SCAN", "starting_structure": "a calculated one from the Alexandria database"}, "values": {"sites": {"La1": {"Vzz_1e21_V_per_m2": 7.34, "asymmetry": 0.12, "isotope": "139La", "quadrupole_coupling_size_MHz": 36.6, "highest_NQR_line_MHz": 7.83}, "La2": {"Vzz_1e21_V_per_m2": 8.65, "asymmetry": 0.02, "isotope": "139La", "quadrupole_coupling_size_MHz": 43.1, "highest_NQR_line_MHz": 9.24}, "Zn": {"Vzz_1e21_V_per_m2": -2.19, "asymmetry": 0.75, "isotope": "67Zn", "quadrupole_coupling_size_MHz": 6.47, "highest_NQR_line_MHz": 1.78}, "Al": {"Vzz_1e21_V_per_m2": 0.73, "asymmetry": 0.14, "Vzz_axis": "along b", "isotope": "27Al", "quadrupole_coupling_size_MHz": 2.6, "highest_NQR_line_MHz": 0.778}}}, "ground_state": {"method": "r²SCAN", "program": "dft", "energy_above_hull_meV_per_atom": 32, "magnetic_order": "ferromagnetic"}, "notes_on_the_results": {"notes": ["By Löwdin's projections, Al's p orbital along the axis of Vzz holds 0.66 electrons, and the two across it 0.77 each on average. These counts move charge from anions to cations, so they compare only between sites with like neighbours, and to about 0.03 electron. In our tests an imbalance of under 0.2 electron followed the gradient poorly.", "At La1, La2 and Zn, a coarser mesh of k-points may change the gradient by up to a quarter, or by 0.04 × 10²¹ V/m² where it is small."]}, "run_times": {"this_property": ["r²SCAN single point with electric field gradients, 2 runs (6 atoms, spin-polarised): 68 s (1,120 k-points) and 1.9 min (2,304 k-points) on 16 vCPUs (AMD EPYC).", "r²SCAN single point (6 atoms, 648 k-points, spin-polarised): 40 s on 16 vCPUs (AMD EPYC).", "Together these used 59 vCPU-minutes."]}}